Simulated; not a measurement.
{"formula": "LaVSb3", "space_group": "Pbcm", "property": "orbital make-up of the electronic states", "method": {"name": "r²SCAN+rVV10, with Löwdin's projections of the states", "program": "our DFT code", "known_error": "In our tests on 61 crystals, our DFT code and VASP agreed within 0.05 eV on a centre and 1 point on a share nine times in ten, but another choice of orbitals often changes a share by 10 to 60% of itself, and typically moves a centre by 0.1 eV, or by 0.3 for an early metal's d and 0.7 for a metal's p."}, "notes": ["Our DFT code projects the states on free atoms' orbitals, made orthogonal by Löwdin's method, and our own script averages over energy, so counts and shares are approximate.", "A shell's centre is the mean energy of the middle 80% of its filled states, over all its element's atoms, and its marks are the means around their 10% and 90% points. Its count includes its share of the bonds, so a formally empty shell has one too.", "Energies are from the Fermi level, and states are counted down to −12 eV, or −17 for La 5d, V 3d, Sb 5s and Sb 5p. A shell may have gaps between its marks, so its centre is a mean and needn't be a level. Weight in a distant band can pull a mark far out, and the centre too.", "Densities of states are of both spins, and are converged to about 5%, except beside narrow peaks and in dips. Those at the Fermi level are averaged over about 0.1 eV, so beside a steep edge they take in its tail.", "The rest of the states lies in shells that aren't named, such as most elements' outer s, or in no orbital, as between the atoms. Most metals' empty p shells aren't projected on, so their neighbours' counts and shares take in part of that weight.", "The d shell of La is wide enough to take in part of the neighbours' states, so its weight in the filled states and at the Fermi level can be too high.", "The f shell of La is empty in the free atom, so its count is mixed in from other states, and its weight in the filled states and at the Fermi level depends much on the projection.", "These states are calculated without spin–orbit coupling, which would split Sb 5p.", "The remaining notes are on the crystal's structure and ground state.", "r²SCAN+rVV10 can give a metal moments that are too large, or that the real one lacks, and can choose the wrong order."], "structure": {"cell": {"a": 13.408, "b": 6.302, "c": 6.123}, "sites": [["La", "4d", 0.1911, 0.0017, 0.25], ["V", "4c", 0.5957, 0.25, 0], ["Sb", "4c", 0.9987, 0.25, 0], ["Sb", "4d", 0.2845, 0.4874, 0.25], ["Sb", "4d", 0.4374, 0.1066, 0.25]], "relaxed_in": "r²SCAN+rVV10", "starting_structure": "a calculated one from the Materials Project"}, "values": {"filled_shells": {"La 5d": {"electrons_per_atom": 2.2, "centre_eV": -2.73, "lower_mark_eV": null, "upper_mark_eV": -0.8}, "La 4f": {"electrons_per_atom": 0.2, "centre_eV": -1.61, "lower_mark_eV": -5.0, "upper_mark_eV": -0.2}, "V 3d": {"electrons_per_atom": 4.0, "centre_eV": -1.42, "lower_mark_eV": -3.8, "upper_mark_eV": -0.3}, "Sb 5s": {"electrons_per_atom": 1.6, "centre_eV": -9.32, "lower_mark_eV": -10.9, "upper_mark_eV": -6.0}, "Sb 5p": {"electrons_per_atom": 3.5, "centre_eV": -2.74, "lower_mark_eV": -5.4, "upper_mark_eV": -1.0}}, "states_at_the_fermi_level_per_eV_per_atom": 0.4, "mean_states_per_eV_per_atom_in_ranges_from_the_fermi_level": {"−1.5 to 0 eV": 0.65, "−0.3 to 0 eV": 0.55, "0 to 0.3 eV": 0.3, "0 to 1.5 eV": 0.53}, "shares_at_the_fermi_level_percent": {"V 3d": 42, "Sb 5p": 36, "La 5d": 11, "La 4f": 4, "Sb 5s": 3, "the rest": 4}, "states_at_the_fermi_level_per_eV_per_atom_of_its_element": {"La 5d": 0.22, "La 4f": 0.074, "V 3d": 0.84, "Sb 5s": 0.023, "Sb 5p": 0.24}}, "ground_state": {"method": "r²SCAN+rVV10", "program": "our DFT code", "energy_above_hull_meV_per_atom": 0, "magnetic_order": "antiferromagnetic"}, "notes_on_the_results": {"notes": ["Part of La 5d lies far down, among the s bands, which pull its lower mark down to −8.4 eV, so that isn't given as a value.", "Within 1.5 eV of the Fermi level the density of states, per eV and atom and averaged over about 0.1 eV, is highest (0.92) at the upper end of that range. Within 1.5 eV of the Fermi level it is lowest (0.28) at +0.15 eV."]}, "run_times": {"this_property": ["Our DFT code, r²SCAN+rVV10 single point with density of states (20 atoms, 108 k-points, 605-point k-mesh for the density of states, spin-polarised): 22 min on 16 vCPUs (Intel Xeon)."]}}